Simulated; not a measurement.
{"formula": "GdPt4In", "space_group": "F-43m", "property": "surface energy and work function", "of": {"face": "(1 0 0)", "termination": "half a plane of Gd, with 2 Pt at 0.95 Å beneath it as cut"}, "method": {"name": "r²SCAN on a slab", "program": "dft", "known_error": "In our r²SCAN tests on four faces of Fe and Ni, work functions were 0.25 to 1.0 eV too low, and Fe's mean surface energy matched measurement; other magnets' are untested."}, "notes": ["The slab was started in the crystal's magnetic order, and no other was tried at the face.", "The surface stress is rough: in our test on one face of a metal, it went from 0.8 to 1.9 N/m with the mesh and the thickness.", "The moments are sizes, for each element's outermost atoms, however deep those lie. Each is within a sphere whose radius is about 0.4 of its atom's shortest bond, so a change in that bond at the face changes the value by that alone.", "The cut leaves half of one plane on each side, and a face that ends in a whole plane can have very different values.", "The cut breaks 20.7 Gd–Pt (3.15 Å), 13.8 Pt–In (3.15 Å), 13.8 Pt–Pt (2.68 Å) and 6.9 Gd–In (3.29 Å) bonds per nm², for the two new faces together.", "The slab is bare and stoichiometric. A learned potential (PET-OMat, with Tb for Gd) chose its cut and starting positions, from which r²SCAN relaxed it, with its middle held. A reconstruction may have been missed, and no other thickness was tried.", "The values leave out spin–orbit coupling.", "The remaining notes are on the crystal's structure and ground state.", "r²SCAN can choose the wrong magnetic order in a metal."], "caution": "Some of these results are doubtful; see the notes after them.", "values": {"surface_energy_J_per_m2": 1.37, "work_function_eV": 3.63, "tensile_surface_stress_averaged_over_directions_N_per_m": 2.0, "outer_atoms_move_out_from_slab_middle_A": {"Gd": -0.42}, "moment_within_spheres_of_topmost_atoms_μB": {"Gd": 7.03}, "their_moment_within_spheres_in_the_crystal_μB": {"Gd": 7.04}}, "structure": {"cell": {"a": 7.606}, "sites": [["Gd", "4a", 0, 0, 0], ["Pt", "16e", 0.6245, 0.6245, 0.6245], ["In", "4c", 0.25, 0.25, 0.25]], "relaxed_in": "r²SCAN", "starting_structure": "a calculated one from the Materials Project", "slab": {"atoms": 36, "thickness_A": 11.4, "surface_cell": {"a": 7.61, "b": 7.61, "gamma": 90.0}}}, "ground_state": {"method": "r²SCAN", "program": "dft", "energy_above_hull_meV_per_atom": 9, "magnetic_order": "ferromagnetic", "kind_of_order_is_decided_in_this_method": false}, "notes_on_the_results": {"notes": ["Relaxed in a learned potential, the crystal itself gains a little by distorting, which may have lowered this surface energy by up to 0.06 J/m².", "The remaining notes are on the crystal's structure and ground state.", "The magnetic order is undecided, since the lowest states are too close to rank with confidence."]}, "run_times": {"this_property": ["The learned potential PET-OMat, first guess at the structure, which DFT may not use (6 atoms): 11 s on 4 vCPUs (AMD EPYC).", "The learned potential PET-OMat, screening and relaxations of candidate slabs, 3 runs (at most 96 atoms): from 75 s (1 face) to 5.5 min (7 faces) on 16 vCPUs (AMD EPYC), summing to 8.3 min.", "r²SCAN relaxation in a fixed cell, 3 runs (spin-polarised, cell with vacuum): from 22 s (18 atoms, 49 k-points, 5 steps) to 4.2 min (48 atoms, 21 k-points, 5 steps) on 16 vCPUs (AMD EPYC), summing to 6.0 min.", "r²SCAN relaxation in a fixed cell, 3 runs (spin-polarised, cell with vacuum): from 7 s (24 atoms, 35 k-points, 5 steps) to 10 s (36 atoms, 28 k-points, 5 steps) on one H100 GPU, summing to 25 s.", "r²SCAN single point, 2 runs (spin-polarised): 1.8 min (18 atoms, 121 k-points, cell with vacuum) and 2.7 min (6 atoms, 1,815 k-points) on 4 vCPUs (Intel Xeon 6975P-C).", "r²SCAN single point, 6 runs (spin-polarised): from 1.8 min (36 atoms, 64 k-points, cell with vacuum) to 6.2 min (48 atoms, 44 k-points, cell with vacuum) on 16 vCPUs, summing to 21 min.", "r²SCAN single point, 3 runs (spin-polarised): from 7 s (6 atoms, 2,200 k-points) to 8 s (12 atoms, 1,152 k-points) on one H100 GPU, summing to 23 s.", "Together these used 9.6 vCPU-hours and 48 s of an H100.", "These runs were for 6 cuts of its faces together."]}}